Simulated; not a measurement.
{"formula": "Fe2TeO6", "space_group": "P4_2/mnm", "property": "relaxed structure and formation energy", "method": {"name": "r²SCAN+U (U = 2.5 eV on Fe)", "program": "dft", "known_error": "On oxides and halides with a U in our tests, it missed measured formation enthalpies by 0.03 eV per atom and volumes by 1% on average. Its competing phases and elements may have used any of our builds. Put on one zero, their energies agreed within 0.13 meV per atom in nine of ten, but about one magnetic run in fifty ended in another state."}, "notes": ["A learned potential took the relaxation's first steps, and DFT finished it. No distortion of lower symmetry was looked for, except any that an order of spins or orbitals brings, so the crystal may be unstable against one.", "The values with spin–orbit coupling rest on a further run, with no atom moved and the spins started along c. All the others leave it out.", "The hull is built from a list of measured and predicted phases of these elements, in the same method. Most of those were relaxed by a learned potential and then loosely by DFT, which in a few left the potential's cell as it was.", "The energies of the metals with a U, and of O₂, F₂ and Cl₂, each have a shift that is fitted to measured formation enthalpies.", "A label such as O1 counts that element's sites, in the structure's order.", "The formation energy is relative to Fe's fitted energy, trigonal Te and O₂'s fitted energy.", "Our list of phases has no other structure of this formula, so none was compared.", "In our tests on oxides, the gap in r²SCAN with a U missed measured ones by 0.5 eV on average, and was about as often too wide as too narrow.", "r²SCAN+U can choose the wrong magnetic order, or give one to a crystal that really has none."], "structure": {"cell": {"a": 4.618, "c": 9.126}, "sites": [["Fe", "4e", 0, 0, 0.3348], ["Te", "2a", 0, 0, 0], ["O", "4f", 0.2961, 0.2961, 0], ["O", "8j", 0.3077, 0.3077, 0.3396]], "relaxed_in": "r²SCAN+U (U = 2.5 eV on Fe)", "before_relaxation": {"source": "a measured one from the Crystallography Open Database", "space_group": "P4_2/mnm", "cell": {"a": 4.606, "c": 9.092}, "sites": [["Fe", "4e", 0, 0, 0.3368], ["Te", "2a", 0, 0, 0], ["O", "4f", 0.2937, 0.2937, 0], ["O", "8j", 0.3097, 0.3097, 0.3346]]}}, "values": {"formation_energy_eV_per_atom": -1.507, "energy_above_hull_meV_per_atom": 0, "band_gap_eV": 2.25, "gap_is_direct": false, "least_direct_gap_eV": 2.3, "density_g_per_cm3": 5.72, "volume_Å3_per_atom": 10.81, "magnetic_order": "antiferromagnetic", "kind_of_order_is_decided_in_this_method": true, "net_moment_μB_per_formula_unit": 0.0, "formation_energy_with_spin_orbit_eV_per_atom": -1.499, "band_gap_with_spin_orbit_eV": 2.25, "dimensions_of_bonding": 3, "is_polar": false, "nearest_neighbours_Å": {"Te–O": 1.93, "Fe–O": 2.01}, "neighbours": {"Fe": "6 O (4 at 2.01 and 2 at 2.03 Å) [FeO₆ octahedron, angles 77 to 100°]", "Te": "6 O at 1.93 Å [TeO₆ octahedron, angles 81 to 99°]", "O1": "1 Te at 1.93 Å and 2 Fe at 2.01 Å", "O2": "1 Te at 1.93 Å and 2 Fe at 2.01 and 2.03 Å"}, "shortest_distances_of_other_pairs_Å": {"Fe–Fe": 3.01}, "lowest_mixture_of_other_formulas": [{"formula": "Fe2O3", "space_group": "R-3c", "share_of_atoms": 0.556, "formation_energy_eV_per_atom": -1.703, "structure_is_from": "the Materials Project"}, {"formula": "TeO3", "space_group": "R-3c", "share_of_atoms": 0.444, "formation_energy_eV_per_atom": -1.043, "structure_is_from": "the Materials Project"}], "energy_above_that_mixture_meV_per_atom": -97}, "measured": ["Measured at an unlisted temperature: a = 4.606 Å and c = 9.092 Å (Krishnan et al., Journal of Alloys and Compounds 316, 264, 2001; COD 1526767). The relaxed volume is 0.9% larger. In the measured cell, the relaxed fractional coordinates put every atom within 0.05 Å of its measured place.", "The measured magnetic order is antiferromagnetic, with k = (0, 0, 0), at 3 K, by neutron diffraction, on a polycrystal (Pal et al., arXiv:2011.08017, 2020).", "The measured ordered moment of its Fe atoms is about 4.35 μB, at 3 K, by neutron diffraction, on a polycrystal (Pal et al., arXiv:2011.08017, 2020).", "The measured Néel temperature is about 210 K, from magnetisation and heat capacity, on a polycrystal (Pal et al., arXiv:2107.06269, 2021).", "The measured direction of the moments is along c, at 3 K, by neutron diffraction, on a polycrystal (Pal et al., arXiv:2011.08017, 2020).", "The measured highest Raman-active phonon that isn't an LO mode is 785 cm⁻¹, at 300 K, by Raman spectroscopy (Pal et al., arXiv:2107.06269, 2021).", "A real order can be non-collinear, or repeat over a longer distance than any of the few arrangements that are calculated.", "An ordered moment that is measured by neutrons includes the orbital part, and in an antiferromagnet is lowered by zero-point fluctuations of the spins, while a calculated one is the spin within a sphere.", "Measured: volume 10.69 Å³/atom (diffraction).", "Measured: volume 10.71 Å³/atom (diffraction)."], "notes_on_the_results": {"notes": ["Through its 6 O, Fe shares edges with 1 Fe and 1 Te, and corners with 4 Fe (Fe–O–Fe 127°) and 4 Te. Through its 6 O, Te shares edges with 2 Fe, and corners with 8 Fe.", "The relaxed crystal is itself among the listed phases, one from Alexandria, and the Materials Project or the COD lists a sample in its space group.", "Occupations of the d shells' natural orbitals, out of 1 for each spin, with U = 2.5 eV on Fe: Fe, majority 1.00, 0.99 × 4 and minority 0.26, 0.24, 0.10 × 2, 0.05.", "The band gap is indirect, from Γ to a point near k = (0.5, 0.5, 0.33). The least direct gap lies at Γ. Here k is in the reciprocal axes of the conventional cell."]}, "run_times": {"relaxation_and_ground_state": ["r²SCAN+U single point, 11 runs (18 atoms): from 7 s (75 k-points, light settings) to 40 s (192 k-points, spin-polarised) on 4 vCPUs (AMD EPYC), summing to 2.9 min.", "r²SCAN+U single point, 8 runs (36 atoms, 32 k-points, spin-polarised, light settings): 8 to 17 s each on 16 vCPUs (AMD EPYC), summing to 86 s.", "r²SCAN+U relaxation, 3 runs (18 atoms, spin-polarised): from 9 s (75 k-points, 6 steps) to 21 s (192 k-points, 7 steps) on 16 vCPUs (AMD EPYC), summing to 39 s.", "r²SCAN+U search for the lowest filling of the orbitals (18 atoms, 18 k-points, spin-polarised, light settings): 18 s on 4 vCPUs (AMD EPYC).", "r²SCAN+U single point with band energies, 2 runs (18 atoms, 192 k-points, spin-polarised): 9 s (bands at 11 k-points) and 20 s (bands at 59 k-points) on 16 vCPUs (AMD EPYC).", "r²SCAN+U single point with band energies (18 atoms, 36 k-points, bands at 11 k-points, spin-polarised): 37 s on 4 vCPUs (AMD EPYC).", "r²SCAN+U+SOC single point with band energies (18 atoms, 36 k-points, bands at 11 k-points): 27 s on 16 vCPUs (AMD EPYC).", "Together these used 63 vCPU-minutes."]}}